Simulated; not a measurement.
{"formula": "Th2Pt3CuAl4", "space_group": "P-4m2", "property": "plasma frequency and Fermi velocity", "method": {"name": "r²SCAN", "program": "The DFT code and BoltzTraP2 26.3.1", "known_error": "In our tests on 28 metals, its plasma frequencies missed the measured ones by 13% in the median and were mostly too high, most of all in the magnets Fe and FeSn, at 1.7 and 2.6 times the measured."}, "notes": ["BoltzTraP2 interpolated the bands from 276 irreducible k-points. The sums over the Fermi surface are at 300 K, without spin–orbit coupling. The plasma frequency is Drude's, unscreened. All electrons are taken to have one mean free path λ, which isn't calculated. Correlations that make electrons heavier are left out.", "These are the figures of the magnetic order that is given, and can change much with that order."], "caution": "The crystal's structure or ground state is in some doubt; see the notes after the results.", "values": {"plasma_frequency_eV": 4.05, "rms_fermi_velocity_1e5_m_per_s": 4.55, "resistivity_times_mean_free_path_1e-16_ohm_m2": 14.5, "lowest_plasma_frequency_eV": 2.22, "highest_plasma_frequency_eV": 4.7, "resistivity_times_mean_free_path_along_best_axis_1e-16_ohm_m2": 10.9, "resistivity_times_mean_free_path_along_worst_axis_1e-16_ohm_m2": 41.7, "spin_polarisation_of_current_percent": 4}, "structure": {"cell": {"a": 4.277, "c": 10.285}, "sites": [["Th", "2g", 0, 0.5, 0.2452], ["Pt", "1a", 0, 0, 0], ["Pt", "2g", 0, 0.5, 0.6344], ["Cu", "1b", 0.5, 0.5, 0], ["Al", "1c", 0.5, 0.5, 0.5], ["Al", "1d", 0, 0, 0.5], ["Al", "2g", 0, 0.5, 0.8756]], "relaxed_in": "r²SCAN", "starting_structure": "a calculated one from the Alexandria database"}, "ground_state": {"method": "r²SCAN", "program": "dft", "energy_above_hull_meV_per_atom": 10, "magnetic_order": "ferromagnetic", "kind_of_order_is_decided_in_this_method": false}, "notes_on_the_results": {"notes": ["The plasma frequency is 4.70 eV in the ab plane and 2.22 along c, with a root mean square of 4.05.", "The resistivity times λ is 10.9 × 10⁻¹⁶ Ω m² in the ab plane and 41.7 along c, with a harmonic mean of 14.5.", "The mean plasma frequency is 2.92 eV for the majority spin and 2.80 eV for the minority spin, which add in squares. In these sums the two spins have 0.27 and 0.30 states per eV and atom, with root-mean-square velocities of 4.81 and 4.31 × 10⁵ m/s. With one relaxation time, the current's spin polarisation is 4%, in favour of the majority spin.", "The remaining notes are on the crystal's structure and ground state.", "The magnetic order is undecided, since the lowest states are too close to rank with confidence. DFT often gives a metal weak moments that the real one lacks, so this one's may not be real."]}, "run_times": {"this_property": ["r²SCAN single point with band energies, 5 runs (10 atoms, 486 k-points, spin-polarised): from 17 s (bands at 50 k-points) to 58 s (bands at 276 k-points) on 16 vCPUs (Intel Xeon), summing to 3.8 min.", "BoltzTraP2, band interpolation and Boltzmann transport, 3 runs (10 atoms, 16 bands): from 7 s (126 irreducible k-points) to 10 s (276 irreducible k-points) on 4 vCPUs (AMD EPYC), summing to 25 s.", "Together these used 62 vCPU-minutes."]}}